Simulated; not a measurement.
{"formula": "CsNaMg2As2", "space_group": "P4mm", "property": "effective masses", "method": {"name": "r²SCAN+rVV10 without spin–orbit coupling or phonons, as the bare bands' conductivity masses, averaged over each edge's carriers at 300 K", "program": "The DFT code and BoltzTraP2 26.3.1", "known_error": "In our tests against HSE06 with spin–orbit coupling, r²SCAN's mean masses were 8% off for the electrons of 12 semiconductors and 13% off for the holes of nine, which were mostly too light."}, "notes": ["A carrier's mass is the harmonic mean over directions.", "The distance to the next band is the least at one k-point, among the states within 0.1 eV of the edge.", "Spin–orbit coupling splits a degenerate valence top, and can make the holes' density-of-states mass lighter.", "The remaining notes are on the crystal's structure and ground state.", "The gap in r²SCAN+rVV10 is typically 20 to 30% too narrow, by our tests."], "structure": {"cell": {"a": 4.464, "c": 8.596}, "sites": [["Cs", "1a", 0, 0, 0], ["Na", "1b", 0.5, 0.5, 0.3458], ["Mg", "2c", 0.5, 0, 0.6191], ["As", "1a", 0, 0, 0.4342], ["As", "1b", 0.5, 0.5, 0.7856]], "relaxed_in": "r²SCAN+rVV10", "starting_structure": "a calculated one from the Open Quantum Materials Database"}, "values": {"electron_mass_mₑ": 0.19, "electron_masses_by_direction_mₑ": {"in the ab plane": 0.17, "along c": 0.23}, "electron_density_of_states_mass_mₑ": 0.18, "effective_density_of_conduction_states_at_300_K_per_cm3": 1.9e+18, "conduction_bottom_at": "Γ", "distance_to_the_next_conduction_band_eV": 1.07, "hole_mass_mₑ": 0.77, "hole_masses_by_direction_mₑ": {"in the ab plane": 0.54, "along c": 4.9}, "hole_density_of_states_mass_mₑ": 2.8, "effective_density_of_valence_states_at_300_K_per_cm3": 1.2e+20, "valence_top_at": "Z", "distance_to_the_next_valence_band_eV": 0.0}, "ground_state": {"method": "r²SCAN+rVV10", "program": "dft", "energy_above_hull_meV_per_atom": 42, "magnetic_order": "none"}, "notes_on_the_results": {"notes": ["Two bands meet at the valence top, to within 5 meV."]}, "run_times": {"this_property": ["r²SCAN+rVV10 single point with band energies, 2 runs (6 atoms, 75 k-points): 8 s (bands at 1 k-point) and 13 s (bands at 40 k-points) on 4 vCPUs (Intel Xeon).", "r²SCAN+rVV10 single point with band energies, 5 runs (6 atoms, 75 k-points): from 5 s (bands at 248 k-points) to 13 s (bands at 249 k-points) on 16 vCPUs, summing to 42 s.", "BoltzTraP2, band interpolation and Boltzmann transport (6 atoms, 3 bands, 668 irreducible k-points): 18 s on 4 vCPUs (AMD EPYC).", "Together these used 14 vCPU-minutes."]}}